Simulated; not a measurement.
{"material": "amorphous SiO₂/largely crystalline HfO₂ with an oxide layer of 75% Ac and 25% Gd", "family": "dipole layers between amorphous silica and largely crystalline hafnia", "design": {"dopant": "Gd", "codopant": "Ac", "share": 75}, "added_cations_1e14_per_cm2": {"Ac": 5.44, "Gd": 1.81}, "method": "Learned potentials made this structure. NEP89 quenched the two films, and PET-MAD relaxed them, and then, with every mass set to 25 u, melted the middle of the stack at 5000 K, held it at 3200 K for 4.5 ps, cooled it to 1400 K in 9 ps and then to 100 K, and relaxed it. r²SCAN in VASP at 420 eV (PAW, Γ point, dipole correction) then relaxed it for up to 12 steps, towards 0.12 eV/Å. Atoms tagged 0 stayed where the potentials put them, and those tagged 2 moved as one body. A threshold shift is the vacuum step of a blank, which is the same stack with a layer of HfO₂, less this stack's. The learned potential is poor for open 4f shells, so it melted Y in place of Gd, and only the DFT relaxation tells the two apart. There Gd is trivalent, with its 4f electrons held in the core, so their levels are left out of the gap. Our DFT code has no PAW file of Eu, Gd or Yb with 4f in the core, so VASP calculated these cells. The undoped ones are our DFT code's.", "check_against_measurements": "This method missed its check: for six elements, differences between mean shifts were 0.32 V off, where 0.25 was allowed and predicting no change gives 0.44. That supports a large change's direction, and not its size. The other quantities are unchecked. No measured shift was compared for Ac. Measured with Gd alone, in other stacks: about −0.35 V from a cap of unknown dose, though +0.11 V without the gate's silicon overlayer (Caraveo-Frescas et al., Applied Physics Letters, 2012).", "limits": "There is no silicon channel, gate metal or fixed charge, and the layer was put at the interface by hand. The potentials have no explicit long-range electrostatics. PET-MAD's energies favour large dipoles more than r²SCAN's do, so it probably exaggerates differences between layers. The slab's free faces can set its gap. The melt's height is fixed by an assumed volume for each oxide, which the added thickness mostly repeats.", "note": "This is one small glass. Its step scatters from glass to glass by 0.6 to 1.2 V, depending on the layer, so only the mean of many is a prediction. A state's shares are of its weight inside VASP's PAW spheres, and another division would give other shares.", "zero_of_the_shifts": "The blank only adds HfO₂ to HfO₂, which should shift nothing, yet its vacuum step lies 0.26 ± 0.05 V from that of the stack with no layer, for an unknown cause. So the zero of these shifts is unsure by about that much, and those from the blank were mostly more negative than the measured ones.", "threshold_shift_of_all_cells_V": {"mean": -0.62, "standard_error": 0.065, "cells": 128, "mean_from_the_stack_with_no_layer": -0.355}, "r2SCAN": {"vacuum_step_hafnia_less_silica_eV": 0.475, "slab_gap_eV": 4.028, "highest_filled_state_shares": {"O": 0.92, "Si": 0.0, "Hf": 0.06, "Ac": 0.01, "Gd": 0.01}, "lowest_empty_state_shares": {"O": 0.48, "Si": 0.27, "Hf": 0.0, "Ac": 0.23, "Gd": 0.02}, "threshold_shift_V": -0.929, "largest_force_left_eV_per_angstrom": 0.146, "dopants": {"Ac": {"effective_coordination_number": 6.03, "oxygen_bond_angstrom": 2.547, "share_of_its_oxygens_on_Si": 0.5, "share_of_its_oxygens_on_Hf": 0.57}, "Gd": {"effective_coordination_number": 5.06, "oxygen_bond_angstrom": 2.285, "share_of_its_oxygens_on_Si": 0.5, "share_of_its_oxygens_on_Hf": 0.6}}, "Si_O_Si_bridges": 39, "oxygens_on_one_Si": 18, "O_O_bonds": 0}, "structure_from_the_learned_potentials": {"cell_angstrom": [10.5, 10.5, 30.0], "elements": "O O Si Si Si O O O Si O O Si O O Si O Si O Si Si O O O O O Si O Si O O O O Si O Si Si O O Si O O O O Si O O O O O O Si O O Si O O O O O O Si O Si O Si Si O O O Si Si O O O O O O O Hf O O Hf O Hf O Hf Hf O Hf O Hf Hf O O Hf O O O Hf O O O O O O Hf O O Hf O O Hf O O Hf O Hf O Hf O Hf Hf Hf O Hf O Hf O O O Hf O O O O O O O O O Hf O O Hf O Ac O O O Ac O Ac Ac O Gd O O O O Ac Ac O O Gd", "tags": "11100011100110011011101000011110000000100010011110101111001111101011100022111121112122111221121122212221122111211111211112212211121212112211111211111111111111111111", "positions_angstrom": [[6.674, 0.856, 10.723], [0.55, 1.183, 10.108], [8.435, 5.109, 15.914], [5.177, 0.056, 6.967], [10.236, 8.836, 7.353], [8.065, 0.122, 8.666], [0.527, 2.814, 13.693], [1.942, 9.763, 10.204], [6.943, 1.735, 12.072], [1.141, 4.42, 7.747], [4.697, 5.555, 5.787], [1.628, 3.871, 13.175], [3.814, 9.818, 14.476], [2.021, 5.082, 5.382], [1.091, 3.98, 6.18], [1.141, 6.177, 9.658], [6.517, 7.306, 15.725], [6.965, 6.523, 6.93], [0.262, 10.03, 10.23], [4.685, 4.727, 9.551], [3.14, 4.452, 9.225], [5.476, 10.496, 8.53], [7.971, 6.493, 9.368], [4.266, 1.364, 6.568], [8.49, 2.088, 6.938], [3.159, 6.142, 5.912], [2.283, 10.496, 5.597], [6.762, 10.298, 9.556], [5.451, 6.253, 16.207], [2.954, 3.263, 12.4], [4.71, 6.108, 10.452], [9.384, 10.019, 6.557], [2.674, 8.983, 6.11], [4.204, 9.258, 6.688], [2.622, 1.268, 6.58], [8.585, 3.684, 6.594], [8.774, 4.814, 7.774], [2.877, 6.382, 7.5], [2.172, 0.855, 9.752], [6.706, 0.15, 6.361], [2.934, 7.616, 5.228], [1.292, 8.655, 6.942], [4.274, 7.936, 12.392], [8.154, 0.487, 7.088], [1.854, 2.555, 6.002], [7.154, 8.84, 10.225], [5.068, 3.532, 10.551], [7.906, 6.58, 15.199], [9.18, 7.062, 11.451], [9.471, 7.399, 7.16], [4.166, 2.594, 11.557], [7.084, 4.106, 6.003], [6.719, 6.865, 11.81], [4.285, 8.35, 14.041], [10.185, 9.508, 11.602], [2.925, 5.235, 17.002], [10.009, 3.853, 5.747], [5.543, 4.683, 8.15], [3.29, 7.259, 14.693], [7.864, 3.729, 15.238], [7.782, 7.417, 10.711], [5.362, 2.038, 12.502], [5.127, 6.541, 11.993], [2.164, 1.002, 8.14], [6.318, 9.982, 17.216], [2.068, 5.464, 8.563], [7.96, 3.0, 11.781], [3.367, 1.526, 10.572], [5.9, 8.148, 14.439], [8.352, 6.4, 7.793], [6.032, 5.204, 6.677], [10.206, 9.215, 8.934], [9.341, 3.332, 23.127], [1.835, 10.193, 22.508], [10.091, 1.748, 21.064], [9.65, 1.864, 16.615], [4.239, 1.705, 17.64], [4.834, 9.544, 17.796], [3.278, 8.593, 22.957], [3.232, 8.294, 20.968], [7.392, 6.977, 22.221], [3.631, 0.143, 16.341], [9.919, 8.676, 24.772], [5.814, 3.61, 21.794], [1.866, 1.598, 24.433], [3.046, 1.556, 22.77], [0.15, 0.102, 16.705], [4.932, 5.669, 21.892], [4.101, 5.193, 15.11], [4.095, 3.375, 22.923], [8.652, 1.414, 22.922], [0.792, 0.058, 20.694], [9.899, 6.344, 19.102], [6.776, 4.749, 23.667], [5.984, 0.029, 21.839], [9.879, 3.395, 19.096], [9.732, 7.026, 22.886], [7.178, 7.74, 24.698], [5.903, 6.613, 23.746], [0.329, 7.74, 13.863], [9.846, 10.168, 22.632], [1.47, 3.548, 22.633], [1.946, 8.644, 24.587], [6.716, 2.122, 22.729], [1.957, 7.018, 18.886], [0.592, 6.919, 24.347], [1.689, 6.808, 22.648], [2.116, 1.832, 20.979], [5.78, 7.277, 20.72], [2.245, 5.174, 20.764], [1.858, 5.024, 24.656], [3.601, 1.997, 19.472], [7.78, 0.779, 20.863], [10.049, 5.168, 15.911], [8.632, 1.614, 19.296], [7.469, 0.186, 18.099], [8.685, 5.236, 22.888], [10.113, 5.071, 21.238], [0.77, 3.459, 20.629], [7.267, 6.615, 19.59], [0.76, 6.73, 20.611], [2.989, 5.169, 22.948], [0.478, 3.381, 24.327], [7.301, 2.984, 18.748], [8.348, 8.536, 23.293], [9.861, 1.416, 24.615], [3.259, 8.612, 18.954], [7.58, 4.373, 21.146], [9.997, 8.704, 16.906], [7.345, 10.33, 23.291], [3.357, 5.284, 18.991], [9.882, 5.207, 24.668], [10.22, 0.281, 18.82], [5.362, 8.384, 22.51], [6.26, 9.178, 20.302], [4.551, 6.907, 19.101], [3.907, 6.76, 24.008], [4.273, 0.017, 23.195], [2.544, 10.471, 19.469], [0.169, 8.65, 20.503], [8.38, 4.898, 19.323], [4.792, 1.538, 21.044], [2.392, 9.162, 17.048], [0.653, 10.266, 24.221], [7.695, 0.829, 13.192], [1.373, 7.406, 11.866], [1.871, 1.123, 16.254], [6.982, 8.516, 16.754], [4.844, 5.503, 13.165], [8.804, 8.888, 13.616], [7.825, 5.164, 17.389], [9.526, 4.464, 10.71], [8.671, 8.462, 18.926], [4.764, 3.465, 15.531], [6.257, 2.693, 16.778], [9.896, 0.002, 14.826], [4.596, 3.825, 19.774], [2.092, 3.376, 18.941], [2.158, 4.667, 14.49], [1.14, 7.158, 16.084], [1.113, 3.419, 16.676], [5.901, 0.5, 16.033], [0.862, 4.897, 12.14], [9.131, 2.046, 14.388]]}, "structure_after_r2SCAN": {"cell_angstrom": [10.5, 10.5, 30.0], "elements": "O O Si Si Si O O O Si O O Si O O Si O Si O Si Si O O O O O Si O Si O O O O Si O Si Si O O Si O O O O Si O O O O O O Si O O Si O O O O O O Si O Si O Si Si O O O Si Si O O O O O O O Hf O O Hf O Hf O Hf Hf O Hf O Hf Hf O O Hf O O O Hf O O O O O O Hf O O Hf O O Hf O O Hf O Hf O Hf O Hf Hf Hf O Hf O Hf O O O Hf O O O O O O O O O Hf O O Hf O Ac O O O Ac O Ac Ac O Gd O O O O Ac Ac O O Gd", "tags": "11100011100110011011101000011110000000100010011110101111001111101011100022111121112122111221121122212221122111211111211112212211121212112211111211111111111111111111", "positions_angstrom": [[6.702, 0.896, 10.692], [0.581, 1.227, 10.075], [8.525, 5.184, 15.578], [5.177, 0.056, 6.967], [10.236, 8.836, 7.353], [8.065, 0.122, 8.666], [0.353, 3.176, 13.009], [1.941, 9.783, 10.151], [6.967, 1.688, 12.09], [1.141, 4.42, 7.747], [4.697, 5.555, 5.787], [1.754, 4.011, 12.952], [3.811, 9.862, 14.188], [2.021, 5.082, 5.382], [1.091, 3.98, 6.18], [1.147, 6.264, 9.582], [6.57, 7.327, 15.487], [6.965, 6.523, 6.93], [0.246, 10.091, 10.196], [4.666, 4.701, 9.522], [3.123, 4.412, 9.2], [5.476, 10.496, 8.53], [8.007, 6.556, 9.352], [4.266, 1.364, 6.568], [8.49, 2.088, 6.938], [3.159, 6.142, 5.912], [2.283, 10.496, 5.597], [6.759, 10.305, 9.56], [5.555, 6.253, 16.024], [3.001, 3.2, 12.288], [4.674, 6.116, 10.338], [9.384, 10.019, 6.557], [2.674, 8.983, 6.11], [4.204, 9.258, 6.688], [2.622, 1.268, 6.58], [8.585, 3.684, 6.594], [8.774, 4.814, 7.774], [2.877, 6.382, 7.5], [2.193, 0.868, 9.743], [6.706, 0.15, 6.361], [2.934, 7.616, 5.228], [1.292, 8.655, 6.942], [4.292, 7.942, 12.227], [8.154, 0.487, 7.088], [1.854, 2.555, 6.002], [7.104, 8.852, 10.226], [5.105, 3.51, 10.5], [7.924, 6.606, 14.87], [9.159, 7.129, 11.499], [9.471, 7.399, 7.16], [4.232, 2.548, 11.499], [7.084, 4.106, 6.003], [6.707, 6.793, 11.707], [4.321, 8.381, 13.865], [10.179, 9.588, 11.561], [3.053, 5.309, 16.769], [10.009, 3.853, 5.747], [5.543, 4.683, 8.15], [3.388, 7.274, 14.578], [7.932, 3.791, 14.973], [7.791, 7.447, 10.703], [5.387, 1.995, 12.484], [5.12, 6.527, 11.866], [2.164, 1.002, 8.14], [6.403, 10.05, 16.84], [2.068, 5.464, 8.563], [8.005, 2.946, 11.895], [3.45, 1.475, 10.507], [5.918, 8.18, 14.238], [8.352, 6.4, 7.793], [6.032, 5.204, 6.677], [10.206, 9.215, 8.934], [9.594, 3.494, 22.738], [2.088, 10.355, 22.119], [10.279, 1.921, 20.682], [9.724, 1.881, 16.45], [4.446, 1.722, 17.386], [4.909, 9.583, 17.375], [3.531, 8.755, 22.568], [3.474, 8.45, 20.607], [7.642, 7.168, 21.843], [3.728, 0.313, 15.99], [10.173, 8.838, 24.382], [6.045, 3.781, 21.372], [2.119, 1.76, 24.044], [3.3, 1.718, 22.381], [0.403, 0.194, 16.355], [5.18, 5.834, 21.511], [4.185, 5.189, 14.965], [4.348, 3.537, 22.534], [8.906, 1.576, 22.533], [0.978, 0.202, 20.354], [10.135, 6.523, 18.697], [7.03, 4.911, 23.278], [6.245, 0.191, 21.431], [10.115, 3.56, 18.732], [9.985, 7.188, 22.497], [7.432, 7.902, 24.309], [6.156, 6.775, 23.357], [0.52, 7.768, 13.749], [10.099, 10.33, 22.243], [1.724, 3.71, 22.244], [2.2, 8.806, 24.198], [7.004, 2.26, 22.198], [2.186, 7.169, 18.547], [0.846, 7.081, 23.958], [1.942, 6.97, 22.259], [2.296, 1.974, 20.645], [5.991, 7.448, 20.345], [2.47, 5.339, 20.412], [2.112, 5.186, 24.267], [3.78, 2.114, 19.156], [8.071, 0.76, 20.399], [10.131, 5.235, 15.455], [8.886, 1.755, 18.862], [7.535, 0.362, 17.673], [8.939, 5.398, 22.499], [10.33, 5.234, 20.844], [0.986, 3.603, 20.294], [7.492, 6.781, 19.246], [0.976, 6.883, 20.236], [3.243, 5.331, 22.558], [0.731, 3.543, 23.938], [7.531, 3.131, 18.503], [8.602, 8.698, 22.904], [10.115, 1.578, 24.226], [3.432, 8.775, 18.618], [7.811, 4.576, 20.797], [10.006, 8.887, 16.42], [7.599, 10.492, 22.902], [3.601, 5.42, 18.692], [10.135, 5.369, 24.279], [10.462, 0.362, 18.489], [5.616, 8.546, 22.12], [6.366, 9.343, 19.865], [4.745, 7.055, 18.776], [4.161, 6.922, 23.619], [4.527, 0.179, 22.806], [2.752, 10.617, 19.173], [0.412, 8.785, 20.166], [8.609, 5.084, 18.992], [4.982, 1.665, 20.699], [2.378, 9.435, 16.761], [0.907, 10.428, 23.832], [7.704, 0.742, 13.179], [1.58, 7.624, 11.722], [2.049, 1.378, 15.897], [7.1, 8.576, 16.453], [4.809, 5.472, 13.008], [9.003, 8.928, 13.685], [8.033, 5.286, 17.094], [9.65, 4.603, 11.066], [8.837, 8.694, 18.599], [4.912, 3.492, 15.348], [6.469, 2.68, 16.521], [10.304, 0.252, 14.46], [4.829, 3.956, 19.44], [2.316, 3.507, 18.661], [2.258, 4.539, 14.388], [1.248, 7.203, 15.953], [1.143, 3.554, 16.51], [5.95, 0.535, 15.638], [1.289, 5.224, 11.988], [9.227, 2.125, 14.07]]}, "run_times": ["melt and quench of 2 cells with the learned potential PET-MAD, 64 runs (164 atoms): 2,941 to 5,178 s each on 4 vCPUs (AMD EPYC, Intel Xeon).", "r²SCAN relaxation in VASP, 128 runs (164 atoms): 1,108 to 4,688 s each on 16 vCPUs (AMD EPYC, Intel Xeon).", "HSE06 single point in VASP, 4 runs (164 atoms): 1,620 to 2,258 s each on 16 vCPUs (AMD EPYC, Intel Xeon)."]}